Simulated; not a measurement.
{"formula": "Zn2Ta2O7", "space_group": "C2/c", "property": "refractive index and optical absorption", "method": {"name": "r²SCAN by independent particles, moved to HSE06's gap, without excitons, local fields, phonons or spin–orbit coupling", "program": "dft", "known_error": "In our tests on 54 crystals with direct gaps over 1.2 eV, it missed the refractive index measured below the gap by 3% on average, while Abbe numbers were about a quarter too high, and absorption near the edge was often only half the measured."}, "notes": ["The onsets share the error of HSE06's gap. In our tests on 35 oxides of early transition metals to which it gave over 4 eV, HSE06's gap was always wider than the measured one, mostly an edge of absorption, by 1.0 eV on average.", "Coordinates of k are in the reciprocal axes of the conventional cell.", "The remaining notes are on the crystal's structure and ground state.", "In a wide-gap oxide of Ti, V, Nb, Ta, Mo or W, the gap in r²SCAN is typically 0 to 15% below the measured edge of absorption, by our tests."], "caution": "The crystal's structure or ground state is in some doubt; see the notes after the results.", "values": {"refractive_index_at_long_wavelengths": 1.92, "electronic_permittivity": 3.68, "refractive_index_at_589_nm": 1.95, "refractive_index_at_589_nm_by_polarisation": {"perpendicular to the bc plane": 1.92, "along c": 1.94, "along b": 1.99}, "birefringence_at_long_wavelengths": 0.067, "birefringence_at_589_nm": 0.07, "abbe_number": 39, "onset_of_direct_absorption_at_1_per_μm_eV": 5.68, "onset_above_band_gap_eV": 0.23, "onset_of_direct_absorption_at_10_per_μm_eV": 5.83, "direct_absorption_at_589_nm_per_μm": 0, "efficiency_of_an_ideal_solar_cell_0.5_μm_thick_by_direct_absorption_percent": 0.0}, "structure": {"cell": {"a": 6.713, "b": 8.558, "c": 11.084, "beta": 111.13}, "sites": [["Zn", "8f", 0.203, 0.0646, 0.4962], ["Ta", "8f", 0.3002, 0.2179, 0.804], ["O", "4e", 0, 0.7502, 0.25], ["O", "8f", 0.1121, 0.1172, 0.0777], ["O", "8f", 0.1547, 0.2945, 0.3586], ["O", "8f", 0.186, 0.4738, 0.1236]], "relaxed_in": "r²SCAN", "starting_structure": "a guess, made by putting other elements into another crystal's structure, and relaxing or resizing it with learned potentials"}, "ground_state": {"method": "r²SCAN", "program": "dft", "energy_above_hull_meV_per_atom": 77, "magnetic_order": "none"}, "notes_on_the_results": {"notes": ["Every transition is moved up by 1.19 eV, which makes the least direct gap 5.55 eV, as in HSE06. The band gap in HSE06 is 5.44 eV, and without phonons nothing is absorbed between the two.", "The transition across r²SCAN's least direct gap, at the zone-boundary point k = (0, 1, 0), is forbidden or nearly so: its Kane energy 2|p|²/m is under 0.01 eV. The first transition at that point whose mean Kane energy is 1 eV or more lies 1.34 eV higher.", "Some polarisation reaches 1 per μm at 5.65 eV, and at 5.80 eV all of them do, a spread of 0.15 eV. The first polarisation lies at 52° from c and the last at 27° from a, 86° apart.", "Up to 13 eV, the mean ε₂, smoothed by 0.1 eV, has a peak of 5.2 at 8.9 eV.", "The remaining notes are on the crystal's structure and ground state.", "The crystal's relaxation moved far from the starting structure.", "Learned potentials relaxed some other structures of this formula and put them higher, and DFT didn't calculate them, so one may still be lower."]}, "run_times": {"this_property": ["HSE06 single point with band energies (22 atoms, 18 k-points, bands at 6 k-points): 24 s on 16 vCPUs (AMD EPYC).", "r²SCAN single point with independent-particle optics, 2 runs (22 atoms, 75 k-points): 33 s (1 k-point for the optics, 58 empty bands) and 9.4 min (85 empty bands, k·p interpolation between the k-points) on 4 vCPUs (AMD EPYC).", "Together these used 46 vCPU-minutes."]}}